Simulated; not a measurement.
{"material": "amorphous Sr₀.₉Y₀.₁O₀.₆₄N₀.₂₇ on 4H-SiC", "family": "amorphous insulators on GaN and silicon carbide", "design": {"channel": "4H-SiC", "host": "Sr", "guest": "Y", "share": 0.1, "nitrogen": 0.3}, "method": "Our DFT code. PAW at 500 eV. The learned potential PET-MAD quenches ten periodic stacks of the insulator and the channel, and six cells of the glass alone, and r²SCAN then relaxes them, the stacks for up to about eight steps. The stacks line up the two sides' potentials. The glass's edges are medians over its cells, from PBE0 with 1/ε∞ of exact exchange, in a snapshot of PET-MAD's zero-point and 300 K vibrations, and the channel's from HSE06 with spin–orbit coupling. By our own rule, each edge of the glass lies beyond a tail of a few levels. VASP's r²SCAN gives ε∞, the channel's lattice and its spin–orbit shift.", "check_against_measurements": {"summary": "Barriers for holes were compared with 18 photoemission values from three groups, mostly of simple oxides on GaN. A change of insulator within one group's values was 0.63 eV off, against 1.03 eV for predicting no change, but among the metal oxides alone it was hardly better than predicting no change. Barriers for electrons failed the same check (1.6 eV off, no better than no change), and oxynitrides, the interface's own dipole and the other properties are unchecked.", "properties": {"barrier for holes": {"bar": "missed, with an error in a change of 0.63 eV, where 0.5 was allowed and predicting no change gives 1.03", "least_change_taken_as_resolved": "0.65 eV"}}, "failed": {"barrier for electrons": "an error in a change of 1.63 eV, against a bar of 0.50 and 1.60 for predicting no change"}}, "known_limit": "Against 12 measured cases on GaN and SiC, ten of this method's conduction edges were within about 0.8 eV, as often high as low. MgO's was about 3 eV too low, and that of an oxide of Al and Ti 1.5 eV too high. So a change in the barrier for electrons between insulators was no better than predicting none.", "no_result": "Only 0 of the 6 cells of the glass could be calculated.", "run_times": ["r²SCAN and HSE06 on the channel's crystal in our DFT code (8 atoms): 8 s on 16 vCPUs (Intel Xeon).", "melt, quench and vibrations of the glass with PET-MAD, 6 runs (103 atoms): 1,748 to 1,998 s each on 4 vCPUs (AMD EPYC).", "melt and quench of the insulator on the channel with PET-MAD, 10 runs (274 atoms): 675 to 1,513 s each on 16 vCPUs (AMD EPYC, Intel Xeon).", "r²SCAN relaxation of the stack in our DFT code, 10 runs (370 atoms): 510 to 1,063 s each on 16 vCPUs (AMD EPYC, Intel Xeon)."]}